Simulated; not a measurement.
{"formula": "Y6RuRh5", "space_group": "Cmmm", "property": "plasma frequency and Fermi velocity", "method": {"name": "r²SCAN", "program": "The DFT code and BoltzTraP2 26.3.1", "known_error": "In our tests on 28 metals, its plasma frequencies missed the measured ones by 13% in the median and were mostly too high, most of all in the magnets Fe and FeSn, at 1.7 and 2.6 times the measured."}, "notes": ["BoltzTraP2 interpolated the bands from 2620 irreducible k-points. The sums over the Fermi surface are at 300 K, without spin–orbit coupling. The plasma frequency is Drude's, unscreened. All electrons are taken to have one mean free path λ, which isn't calculated. Correlations that make electrons heavier are left out."], "structure": {"cell": {"a": 4.823, "b": 14.459, "c": 6.83}, "sites": [["Y", "4k", 0, 0, 0.2485], ["Y", "8n", 0, 0.3341, 0.2492], ["Ru", "2b", 0.5, 0, 0], ["Rh", "2c", 0.5, 0, 0.5], ["Rh", "4i", 0, 0.1666, 0], ["Rh", "4j", 0, 0.1674, 0.5]], "relaxed_in": "r²SCAN", "starting_structure": "a calculated one from the Alexandria database"}, "values": {"plasma_frequency_eV": 4.4, "rms_fermi_velocity_1e5_m_per_s": 6.28, "resistivity_times_mean_free_path_1e-16_ohm_m2": 17.1, "lowest_plasma_frequency_eV": 4.35, "highest_plasma_frequency_eV": 4.43, "resistivity_times_mean_free_path_along_best_axis_1e-16_ohm_m2": 16.6, "resistivity_times_mean_free_path_along_worst_axis_1e-16_ohm_m2": 17.4}, "ground_state": {"method": "r²SCAN", "program": "dft", "energy_above_hull_meV_per_atom": 0, "magnetic_order": "none"}, "notes_on_the_results": {"notes": ["The plasma frequency is 4.43 eV along a, 4.41 along c and 4.35 along b, with a root mean square of 4.40. On their own k-mesh, these sums have 0.37 states per eV and atom at the Fermi level.", "The resistivity times λ is 16.6 × 10⁻¹⁶ Ω m² along a, 17.2 along c and 17.4 along b, with a harmonic mean of 17.1."]}, "run_times": {"this_property": ["r²SCAN single point with band energies, 12 runs (12 atoms, 192 k-points): from 12 s (bands at 70 k-points) to 41 s (bands at 873 k-points) on 16 vCPUs, summing to 5.0 min.", "BoltzTraP2, band interpolation and Boltzmann transport, 5 runs (12 atoms, 7 bands): from 7 s (70 irreducible k-points) to 50 s (2,620 irreducible k-points) on 4 vCPUs (AMD EPYC), summing to 86 s.", "Together these used 86 vCPU-minutes."]}}